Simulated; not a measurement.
{"formula": "SrAl2O(BO3)2", "space_group": "R-3c", "property": "pair of antisites", "of": {"defect": "Al and B on each other's sites", "ends_as": "another defect, in which an exchanged atom lies far from the site that it was given", "charge": 0}, "method": {"name": "r²SCAN supercell, relaxed in a fixed cell", "program": "dft", "known_error": "It wasn't checked against measurement; in our tests larger cells changed it by up to 0.52 eV, and may change it by more where the two atoms aren't neighbours or leave their sites."}, "notes": ["Two nearby atoms of unlike elements, from among Al, B and Sr, were exchanged in a supercell of 96 atoms that repeats every 9.8 Å, and all atoms were relaxed in the fixed cell.", "Only the neutral defect was calculated, though in a crystal with a gap a charged one may cost less.", "The remaining notes are on the crystal's structure and ground state.", "The gap in r²SCAN is typically 20 to 30% too narrow, by our tests."], "values": {"energy_to_exchange_two_nearby_atoms_eV": 2.09}, "structure": {"cell": {"a": 4.915, "c": 47.997}, "sites": [["Sr", "6b", 0, 0, 0], ["Al", "12c", 0, 0, 0.215], ["B", "12c", 0, 0, 0.1327], ["O", "6a", 0, 0, 0.25], ["O", "36f", 0.0293, 0.4229, 0.0327]], "relaxed_in": "r²SCAN", "starting_structure": "a measured one from the Crystallography Open Database"}, "ground_state": {"method": "r²SCAN", "program": "dft", "energy_above_hull_meV_per_atom": 22, "magnetic_order": "none"}, "notes_on_the_results": {"notes": ["The cheapest pair is Al–B (2.92 Å), whose exchange takes 2.09 eV.", "The exchanged Al ends 0.9 Å from the site that it was given, so the energy is that of what the swap turns into, and not of a plain pair of antisites. The distances that shorten by 0.4 Å or more, to under 3.6 Å, are 1 Al–O from 3.70 to 1.92 Å, 1 O–Sr from 3.31 to 2.80 Å, 1 Al–B from 2.92 to 2.38 Å, 1 Al–Al from 4.94 to 3.48 Å, 1 Al–O from 3.58 to 3.14 Å, 1 O–O from 2.91 to 2.34 Å and 7 more, which may include new bonds. In all, 1 Al and 3 O move by 0.6 to 0.9 Å.", "The crystal's gap in r²SCAN is 5.31 eV, and the swap leaves no level deep in it, and no free electrons or holes.", "A learned potential (PET-OMat) gave DFT its first guess, and found no other low minimum by pushing the atoms around this pair, leaving aside any in which it goes back. Further pairs were relaxed only with that potential, which puts Al–Sr (3.67 Å) and B–Sr (3.27 Å) higher, though it can misrank them."]}, "run_times": {"this_property": ["The learned potential PET-OMat, relaxations of a supercell with an antisite pair (96 atoms, 3 defect positions): 3.6 min on 16 vCPUs (AMD EPYC).", "r²SCAN relaxation in a fixed cell, 2 runs (96 atoms, 4 k-points): 16 s (7 steps) and 25 s (8 steps) on 16 vCPUs (AMD EPYC).", "r²SCAN single point, 3 runs (96 atoms): from 20 s to 47 s (both of those: 4 k-points, spin-polarised) on 16 vCPUs, summing to 92 s.", "r²SCAN single point, 2 runs (24 atoms): 7 s (16 k-points) and 15 s (64 k-points) on 4 vCPUs (Intel Xeon).", "Together these used 95 vCPU-minutes.", "Its runs, timed or not, include those on the perfect crystal."]}}